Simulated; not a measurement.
{"formula": "Rb2SiBrCl5", "space_group": "I4mm", "property": "electric field gradients and quadrupole couplings", "method": {"name": "r²SCAN+rVV10", "program": "dft", "known_error": "In our tests on 74 crystals, 83 quadrupole couplings of various elements lay typically 10% from the measured ones, and within 25% four times in five, though small ones can be far off."}, "notes": ["The gradients are for atoms at rest. Vzz is the tensor's principal value of largest size. A coupling is the size of eQVzz/h, for the isotope's tabulated quadrupole moment Q (Stone, IAEA, INDC(NDS)-0833, 2021). A site's number counts its element's sites in the structure's order.", "The remaining notes are on the crystal's structure and ground state.", "The gap of a halide in r²SCAN+rVV10 is typically 25 to 35% too narrow, by our tests."], "values": {"sites": {"Rb": {"Vzz_1e21_V_per_m2": -0.93, "asymmetry": 0.0, "isotope": "87Rb", "quadrupole_coupling_size_MHz": 3.0, "highest_NQR_line_MHz": 1.5}, "Si": {"Vzz_1e21_V_per_m2": 0.29, "asymmetry": 0.0}, "Br": {"Vzz_1e21_V_per_m2": 37.8, "asymmetry": 0.0, "isotope": "79Br", "quadrupole_coupling_size_MHz": 282, "highest_NQR_line_MHz": 141}, "Cl1": {"Vzz_1e21_V_per_m2": 18.6, "asymmetry": 0.0, "Vzz_axis": "along c (towards a neighbouring Si)", "isotope": "35Cl", "quadrupole_coupling_size_MHz": 36.8, "highest_NQR_line_MHz": 18.4}, "Cl2": {"Vzz_1e21_V_per_m2": 18.7, "asymmetry": 0.0, "Vzz_axis": "at right angles to c (towards a neighbouring Si)", "isotope": "35Cl", "quadrupole_coupling_size_MHz": 37.0, "highest_NQR_line_MHz": 18.5}}}, "structure": {"cell": {"a": 6.971, "c": 9.826}, "sites": [["Rb", "4b", 0, 0.5, 0], ["Si", "2a", 0, 0, 0.2477], ["Br", "2a", 0, 0, 0.4947], ["Cl", "2a", 0, 0, 0.0217], ["Cl", "8c", 0.2256, 0.2256, 0.2497]], "relaxed_in": "r²SCAN+rVV10", "starting_structure": "a calculated one from the Alexandria database"}, "ground_state": {"method": "r²SCAN+rVV10", "program": "dft", "energy_above_hull_meV_per_atom": 18, "magnetic_order": "none"}, "notes_on_the_results": {"notes": ["By Löwdin's projections, Cl1's p orbital along the axis of Vzz holds 1.59 electrons, and the two across it 1.94 each on average; Cl2's p orbital along the axis of Vzz holds 1.59 electrons, and the two across it 1.94 each on average. These counts move charge from anions to cations, so they compare only between sites with like neighbours, and to about 0.03 electron. In our tests such counts followed large changes of a gradient, but not always those of about 10%."]}, "run_times": {"this_property": ["r²SCAN+rVV10 single point with electric field gradients (9 atoms, 192 k-points): 25 s on 4 vCPUs (Intel Xeon).", "r²SCAN+rVV10 single point (9 atoms, 192 k-points): 26 s on 4 vCPUs (Intel Xeon).", "Together these used 3.4 vCPU-minutes."]}}